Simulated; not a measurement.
{"formula": "Mg2Pd5As2", "space_group": "P4/mmm", "property": "electric field gradients and quadrupole couplings", "method": {"name": "r²SCAN", "program": "dft", "known_error": "In our tests on 74 crystals, 83 quadrupole couplings of various elements lay typically 10% from the measured ones, and within 25% four times in five, though small ones can be far off."}, "notes": ["The gradients are for atoms at rest. Vzz is the tensor's principal value of largest size. A coupling is the size of eQVzz/h, for the isotope's tabulated quadrupole moment Q (Stone, IAEA, INDC(NDS)-0833, 2021). A site's number counts its element's sites in the structure's order."], "caution": "Some of these results are doubtful; see the notes after them.", "values": {"sites": {"Mg1": {"Vzz_1e21_V_per_m2": 0.12, "asymmetry": 0.0, "isotope": "25Mg", "quadrupole_coupling_size_MHz": 0.562, "highest_NQR_line_MHz": 0.169}, "Mg2": {"Vzz_1e21_V_per_m2": -0.86, "asymmetry": 0.0, "isotope": "25Mg", "quadrupole_coupling_size_MHz": 4.16, "highest_NQR_line_MHz": 1.25}, "Pd1": {"Vzz_1e21_V_per_m2": null}, "Pd2": {"Vzz_1e21_V_per_m2": null}, "As": {"Vzz_1e21_V_per_m2": 8.85, "asymmetry": 0.0, "Vzz_axis": "along c (towards a neighbouring As)", "isotope": "75As", "quadrupole_coupling_size_MHz": 66.5, "highest_NQR_line_MHz": 33.3}}}, "structure": {"cell": {"a": 4.214, "c": 8.427}, "sites": [["Mg", "1a", 0, 0, 0], ["Mg", "1b", 0, 0, 0.5], ["Pd", "1c", 0.5, 0.5, 0], ["Pd", "4i", 0, 0.5, 0.2211], ["As", "2h", 0.5, 0.5, 0.3596]], "relaxed_in": "r²SCAN", "starting_structure": "a guess, made by putting other elements into a known structure and scaling its cell"}, "ground_state": {"method": "r²SCAN", "program": "dft", "energy_above_hull_meV_per_atom": 76, "magnetic_order": "none"}, "notes_on_the_results": {"notes": ["In 10²¹ V/m², Vzz comes out as +0.95 (asymmetry 0.00) at Pd1 and −1.12 (asymmetry 0.05) at Pd2. That isn't given as a value, since it's what is left of large parts that cancel, on which our codes have disagreed.", "By Löwdin's projections, As's p orbital along the axis of Vzz holds 1.07 electrons, and the two across it 1.36 each on average. These counts move charge from anions to cations, so they compare only between sites with like neighbours, and to about 0.03 electron. In our tests such counts followed large changes of a gradient, but not always those of about 10%.", "At Mg1 and Mg2, a coarser mesh of k-points may change the gradient by up to a quarter, or by 0.04 × 10²¹ V/m² where it is small."]}, "run_times": {"this_property": ["r²SCAN single point with electric field gradients (9 atoms, 2,700 k-points): 17 s on 16 vCPUs (AMD EPYC).", "r²SCAN single point with electric field gradients (9 atoms, 1,210 k-points): 21 s on 4 vCPUs (AMD EPYC).", "r²SCAN single point (9 atoms, 576 k-points): 16 s on 4 vCPUs (AMD EPYC).", "Together these used 7.0 vCPU-minutes."]}}